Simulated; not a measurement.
{"series": "recombinative desorption, as the strain changes (reaction: Cl* + H* → HCl(g); crystal: Ge; face: (001)-2×1; cover of the other sites: none; at the two atoms of one dimer (Ge–Cl and Ge–H))", "what_changes": "the strain", "about": "These values are gathered from the members' own records, and the series may have further members that aren't given here. A pair of members is compared in the methods that have both. The methods disagree on it if two put it in opposite orders, each by more than any stated margin, and it's otherwise too close to tell if one is within that margin. Signs are counted likewise. A percentage is null where the mean size is within the margin. Agreement between methods doesn't show that they're right.", "quantities": [{"quantity": "the barrier from the lowest earlier minimum on the surface to the saddle, in eV", "methods_and_checks": ["Plane-wave PAW DFT on slabs in the DFT code, with no zero-point terms. A learned potential proposed the structures, r²SCAN+rVV10 converged them, and any other method is a single point on those. This sort of step missed our check against measurements. Against 6 measured barriers to the desorption of H₂ from Si, Ge and diamond, and of HCl and HBr from Ge, with zero-point terms added and the lowest of our mechanisms for each, r²SCAN+rVV10 was off by 0.33 eV on average (15% of their mean size), and too high in 4. On the same structures the error was 0.34 eV (15%) in HSE06-D3(BJ), 0.43 eV (19%) in rev-vdW-DF2, 0.49 eV (21%) in RPBE. Of 8 differences over 0.3 eV between those cases, r²SCAN+rVV10 had the right sign in 8, and was off by 0.63 eV (39%) on average. Most of the references rest on desorption peaks with an assumed prefactor, and are uncertain by about 15%. The largest misses, on diamond, are each for one mechanism. RPBE has no dispersion term, so can put a state that dispersion binds, as it does a large adsorbed molecule, far too high. The methods' agreement is therefore also counted without it."], "members": [{"member": "strained by −3.0% in its plane", "r²SCAN+rVV10": 1.64, "HSE06-D3(BJ)": 1.65, "rev-vdW-DF2": 1.4, "RPBE": 1.43}, {"member": "strained by −1.5% in its plane", "r²SCAN+rVV10": 1.64, "HSE06-D3(BJ)": 1.64, "rev-vdW-DF2": 1.39, "RPBE": 1.42}, {"member": "none", "r²SCAN+rVV10": 1.64, "HSE06-D3(BJ)": 1.63, "rev-vdW-DF2": 1.39, "RPBE": 1.41}, {"member": "strained by +1.5% in its plane", "r²SCAN+rVV10": 1.64, "HSE06-D3(BJ)": 1.61, "rev-vdW-DF2": 1.37, "RPBE": 1.38}], "agreement": {"margin": 0.03, "all methods but RPBE": {"on_each_member's_sign": {"agree": 4, "disagree": 0}, "on_each_pair's_order": {"agree": 0, "disagree": 0, "too_close_to_tell": 6}}, "all methods": {"on_each_member's_sign": {"agree": 4, "disagree": 0}, "on_each_pair's_order": {"agree": 0, "disagree": 0, "too_close_to_tell": 6}}, "HSE06-D3(BJ) against r²SCAN+rVV10": {"on_each_member's_sign": {"agree": 4, "disagree": 0}, "on_each_pair's_order": {"agree": 0, "disagree": 0, "too_close_to_tell": 6}, "mean_difference": -0.0075, "mean_absolute_difference_as_percent_of_the_mean_size": 0.8, "mean_absolute_difference_in_changes_between_members_as_percent_of_their_mean_size": null}, "rev-vdW-DF2 against r²SCAN+rVV10": {"on_each_member's_sign": {"agree": 4, "disagree": 0}, "on_each_pair's_order": {"agree": 0, "disagree": 0, "too_close_to_tell": 6}, "mean_difference": -0.252, "mean_absolute_difference_as_percent_of_the_mean_size": 15.4, "mean_absolute_difference_in_changes_between_members_as_percent_of_their_mean_size": null}, "RPBE against r²SCAN+rVV10": {"on_each_member's_sign": {"agree": 4, "disagree": 0}, "on_each_pair's_order": {"agree": 0, "disagree": 0, "too_close_to_tell": 6}, "mean_difference": -0.23, "mean_absolute_difference_as_percent_of_the_mean_size": 14.0, "mean_absolute_difference_in_changes_between_members_as_percent_of_their_mean_size": null}}}, {"quantity": "the largest rise on the whole way from the reactants to the products, any desorption included, in eV", "methods_and_checks": ["Plane-wave PAW DFT on slabs in the DFT code, with no zero-point terms. A learned potential proposed the structures, r²SCAN+rVV10 converged them, and any other method is a single point on those. This sort of step missed our check against measurements. Against 6 measured barriers to the desorption of H₂ from Si, Ge and diamond, and of HCl and HBr from Ge, with zero-point terms added and the lowest of our mechanisms for each, r²SCAN+rVV10 was off by 0.33 eV on average (15% of their mean size), and too high in 4. On the same structures the error was 0.34 eV (15%) in HSE06-D3(BJ), 0.43 eV (19%) in rev-vdW-DF2, 0.49 eV (21%) in RPBE. Of 8 differences over 0.3 eV between those cases, r²SCAN+rVV10 had the right sign in 8, and was off by 0.63 eV (39%) on average. Most of the references rest on desorption peaks with an assumed prefactor, and are uncertain by about 15%. The largest misses, on diamond, are each for one mechanism. RPBE has no dispersion term, so can put a state that dispersion binds, as it does a large adsorbed molecule, far too high. The methods' agreement is therefore also counted without it."], "members": [{"member": "strained by −3.0% in its plane", "r²SCAN+rVV10": 1.91, "HSE06-D3(BJ)": 1.87, "rev-vdW-DF2": 1.55, "RPBE": 1.43}, {"member": "strained by −1.5% in its plane", "r²SCAN+rVV10": 1.93, "HSE06-D3(BJ)": 1.89, "rev-vdW-DF2": 1.56, "RPBE": 1.42}, {"member": "none", "r²SCAN+rVV10": 1.95, "HSE06-D3(BJ)": 1.9, "rev-vdW-DF2": 1.59, "RPBE": 1.41}, {"member": "strained by +1.5% in its plane", "r²SCAN+rVV10": 1.97, "HSE06-D3(BJ)": 1.91, "rev-vdW-DF2": 1.6, "RPBE": 1.38}], "agreement": {"margin": 0.03, "all methods but RPBE": {"on_each_member's_sign": {"agree": 4, "disagree": 0}, "on_each_pair's_order": {"agree": 1, "disagree": 0, "too_close_to_tell": 5}}, "all methods": {"on_each_member's_sign": {"agree": 4, "disagree": 0}, "on_each_pair's_order": {"agree": 0, "disagree": 2, "too_close_to_tell": 4}}, "HSE06-D3(BJ) against r²SCAN+rVV10": {"on_each_member's_sign": {"agree": 4, "disagree": 0}, "on_each_pair's_order": {"agree": 1, "disagree": 0, "too_close_to_tell": 5}, "mean_difference": -0.0475, "mean_absolute_difference_as_percent_of_the_mean_size": 2.4, "mean_absolute_difference_in_changes_between_members_as_percent_of_their_mean_size": 35.0}, "rev-vdW-DF2 against r²SCAN+rVV10": {"on_each_member's_sign": {"agree": 4, "disagree": 0}, "on_each_pair's_order": {"agree": 3, "disagree": 0, "too_close_to_tell": 3}, "mean_difference": -0.365, "mean_absolute_difference_as_percent_of_the_mean_size": 18.8, "mean_absolute_difference_in_changes_between_members_as_percent_of_their_mean_size": 20.0}, "RPBE against r²SCAN+rVV10": {"on_each_member's_sign": {"agree": 4, "disagree": 0}, "on_each_pair's_order": {"agree": 0, "disagree": 2, "too_close_to_tell": 4}, "mean_difference": -0.53, "mean_absolute_difference_as_percent_of_the_mean_size": 27.3, "mean_absolute_difference_in_changes_between_members_as_percent_of_their_mean_size": 180.0}}}, {"quantity": "the reaction energy, in eV", "methods_and_checks": ["Plane-wave PAW DFT on slabs in the DFT code, with no zero-point terms. A learned potential proposed the structures, r²SCAN+rVV10 converged them, and any other method is a single point on those. This sort of step missed our check against measurements. Against 6 measured barriers to the desorption of H₂ from Si, Ge and diamond, and of HCl and HBr from Ge, with zero-point terms added and the lowest of our mechanisms for each, r²SCAN+rVV10 was off by 0.33 eV on average (15% of their mean size), and too high in 4. On the same structures the error was 0.34 eV (15%) in HSE06-D3(BJ), 0.43 eV (19%) in rev-vdW-DF2, 0.49 eV (21%) in RPBE. Of 8 differences over 0.3 eV between those cases, r²SCAN+rVV10 had the right sign in 8, and was off by 0.63 eV (39%) on average. Most of the references rest on desorption peaks with an assumed prefactor, and are uncertain by about 15%. The largest misses, on diamond, are each for one mechanism. RPBE has no dispersion term, so can put a state that dispersion binds, as it does a large adsorbed molecule, far too high. The methods' agreement is therefore also counted without it."], "members": [{"member": "strained by −3.0% in its plane", "r²SCAN+rVV10": 1.91, "HSE06-D3(BJ)": 1.87, "rev-vdW-DF2": 1.55, "RPBE": 1.22}, {"member": "strained by −1.5% in its plane", "r²SCAN+rVV10": 1.93, "HSE06-D3(BJ)": 1.89, "rev-vdW-DF2": 1.56, "RPBE": 1.25}, {"member": "none", "r²SCAN+rVV10": 1.95, "HSE06-D3(BJ)": 1.9, "rev-vdW-DF2": 1.59, "RPBE": 1.29}, {"member": "strained by +1.5% in its plane", "r²SCAN+rVV10": 1.97, "HSE06-D3(BJ)": 1.91, "rev-vdW-DF2": 1.6, "RPBE": 1.29}], "agreement": {"margin": 0.03, "all methods but RPBE": {"on_each_member's_sign": {"agree": 4, "disagree": 0}, "on_each_pair's_order": {"agree": 1, "disagree": 0, "too_close_to_tell": 5}}, "all methods": {"on_each_member's_sign": {"agree": 4, "disagree": 0}, "on_each_pair's_order": {"agree": 1, "disagree": 0, "too_close_to_tell": 5}}, "HSE06-D3(BJ) against r²SCAN+rVV10": {"on_each_member's_sign": {"agree": 4, "disagree": 0}, "on_each_pair's_order": {"agree": 1, "disagree": 0, "too_close_to_tell": 5}, "mean_difference": -0.0475, "mean_absolute_difference_as_percent_of_the_mean_size": 2.4, "mean_absolute_difference_in_changes_between_members_as_percent_of_their_mean_size": 35.0}, "rev-vdW-DF2 against r²SCAN+rVV10": {"on_each_member's_sign": {"agree": 4, "disagree": 0}, "on_each_pair's_order": {"agree": 3, "disagree": 0, "too_close_to_tell": 3}, "mean_difference": -0.365, "mean_absolute_difference_as_percent_of_the_mean_size": 18.8, "mean_absolute_difference_in_changes_between_members_as_percent_of_their_mean_size": 20.0}, "RPBE against r²SCAN+rVV10": {"on_each_member's_sign": {"agree": 4, "disagree": 0}, "on_each_pair's_order": {"agree": 3, "disagree": 0, "too_close_to_tell": 3}, "mean_difference": -0.677, "mean_absolute_difference_as_percent_of_the_mean_size": 34.9, "mean_absolute_difference_in_changes_between_members_as_percent_of_their_mean_size": 45.0}}}]}